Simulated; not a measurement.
{"formula": "Co3B", "space_group": "I-4", "property": "plasma frequency and Fermi velocity", "method": {"name": "r²SCAN", "program": "The DFT code and BoltzTraP2 26.3.1", "known_error": "In our tests on 28 metals, its plasma frequencies missed the measured ones by 13% in the median and were mostly too high, most of all in the magnets Fe and FeSn, at 1.7 and 2.6 times the measured."}, "notes": ["BoltzTraP2 interpolated the bands from 4088 irreducible k-points. The sums over the Fermi surface are at 300 K, without spin–orbit coupling. The plasma frequency is Drude's, unscreened. All electrons are taken to have one mean free path λ, which isn't calculated. Correlations that make electrons heavier are left out.", "These are the figures of the magnetic order that is given, and can change much with that order.", "The remaining notes are on the crystal's structure and ground state.", "r²SCAN puts the magnetic metals Cr, Fe and Co too low in energy beside many of their compounds, so one that has been made can seem unstable, most of all where that element is among its competing phases.", "r²SCAN can give a metal moments that are too large, or that the real one lacks, and can choose the wrong order."], "values": {"plasma_frequency_eV": 3.32, "rms_fermi_velocity_1e5_m_per_s": 2.37, "resistivity_times_mean_free_path_1e-16_ohm_m2": 16.0, "lowest_plasma_frequency_eV": 3.17, "highest_plasma_frequency_eV": 3.59, "resistivity_times_mean_free_path_along_best_axis_1e-16_ohm_m2": 14.6, "resistivity_times_mean_free_path_along_worst_axis_1e-16_ohm_m2": 16.9, "spin_polarisation_of_current_percent": 82}, "structure": {"cell": {"a": 8.423, "c": 4.139}, "sites": [["Co", "8g", 0.0275, 0.1401, 0.2343], ["Co", "8g", 0.0835, 0.6088, 0.006], ["Co", "8g", 0.1743, 0.7183, 0.5054], ["B", "8g", 0.0405, 0.2059, 0.7374]], "relaxed_in": "r²SCAN", "starting_structure": "a guess, made by putting other elements into another crystal's structure, and relaxing or resizing it with learned potentials"}, "ground_state": {"method": "r²SCAN", "program": "dft", "energy_above_hull_meV_per_atom": 38, "magnetic_order": "ferromagnetic"}, "notes_on_the_results": {"notes": ["The plasma frequency is 3.17 eV in the ab plane and 3.59 along c, with a root mean square of 3.32.", "The resistivity times λ is 16.9 × 10⁻¹⁶ Ω m² in the ab plane and 14.6 along c, with a harmonic mean of 16.0.", "The mean plasma frequency is 3.17 eV for the majority spin and 0.99 eV for the minority spin, which add in squares. In these sums the two spins have 0.14 and 0.54 states per eV and atom, with root-mean-square velocities of 4.97 and 0.79 × 10⁵ m/s. With one relaxation time, the current's spin polarisation is 82%, in favour of the majority spin."]}, "run_times": {"this_property": ["r²SCAN single point with band energies, 30 runs (16 atoms, 648 k-points, spin-polarised): from 46 s (bands at 160 k-points) to 2.5 min (bands at 314 k-points) on 16 vCPUs, summing to 35 min.", "BoltzTraP2, band interpolation and Boltzmann transport, 4 runs (16 atoms, 20 bands): from 9 s (96 irreducible k-points) to 19 s (1,498 irreducible k-points) on 4 vCPUs (Intel Xeon), summing to 49 s.", "BoltzTraP2, band interpolation and Boltzmann transport (16 atoms, 20 bands, 4,088 irreducible k-points): 65 s on 32 vCPUs (AMD EPYC).", "Together these used 9.9 vCPU-hours."]}}